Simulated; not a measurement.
{"formula": "Y2Si2O7", "space_group": "P2_1/m", "property": "vacancy", "of": {"defect": "O vacancy", "site": ["O", "2e", 0.9897, 0.25, 0.3354], "charge": 0}, "method": {"name": "r²SCAN supercell, relaxed in a fixed cell", "program": "dft", "known_error": "In 25 pure metals the vacancy's energy was 0.3 eV from the measured one on average and up to 1.1 eV off, and O's in twelve oxides 0.8 eV and up to 1.9; no alloy or metallic compound was checked, and of magnetic compounds only two oxides, whose O vacancies were 0.3 and 0.9 eV too high."}, "notes": ["It is in a supercell of 88 atoms that repeats every 10.4 Å.", "In the compound the chemical potential of O is at most its element's, and wherever it is lower, the vacancy costs less by as much.", "Only the neutral defect was calculated, though in a crystal with a gap a charged one may cost less.", "An element's sites are numbered in the order in which the structure lists them.", "The remaining notes are on the crystal's structure and ground state.", "A real form can lie above another if it is made at high pressure or temperature. DFT can also misrank two forms, as r²SCAN puts rutile above anatase, and hcp Co above bcc.", "The gap in r²SCAN is typically 20 to 30% too narrow, by our tests."], "caution": "The crystal's structure or ground state is in some doubt; see the notes after the results.", "values": {"formation_energy_with_its_atom_put_in_its_element_eV": 5.92, "the_same_with_no_atom_moved_eV": 6.75, "element_as": "O₂ molecules", "change_of_net_moment_muB": 0.0}, "structure": {"cell": {"a": 5.039, "b": 8.074, "c": 7.342, "beta": 108.82}, "sites": [["Y", "4f", 0.2296, 0.0079, 0.2521], ["Si", "2e", 0.1532, 0.25, 0.5732], ["Si", "2e", 0.7131, 0.25, 0.1326], ["O", "2e", 0.4279, 0.25, 0.1856], ["O", "2e", 0.9288, 0.25, 0.6872], ["O", "2e", 0.9897, 0.25, 0.3354], ["O", "4f", 0.2173, 0.5847, 0.9663], ["O", "4f", 0.3305, 0.0805, 0.5934]], "relaxed_in": "r²SCAN", "starting_structure": "a calculated one from the Materials Project"}, "ground_state": {"method": "r²SCAN", "program": "dft", "energy_above_hull_meV_per_atom": 6, "magnetic_order": "none"}, "notes_on_the_results": {"notes": ["Of the sites that DFT relaxed, the cheapest is O3.", "Relaxing moves the nearest atoms: 2 Si by 0.34 Å inwards on average. The distances that shorten by 0.4 Å or more, to under 3.6 Å, are 1 Si–Si from 3.28 to 2.59 Å, 2 O–Si from 3.85 to 3.39 Å and 4 O–Si from 4.02 to 3.51 Å.", "The crystal's gap in r²SCAN is 6.00 eV, and the vacancy leaves 2.0 electrons in it, about 1.0 eV above the valence band.", "A learned potential (PET-OMat) gave DFT its first guesses, and found no other low minimum by pushing the atoms around this vacancy. From the undistorted crystal, DFT reached the same energy. Also relaxed: O4, 0.18 eV higher (its largest move is Si's 0.26 Å and its highest filled level lies about 2.0 eV above the valence band); O5, 0.20 eV higher (its largest move is Si's 0.23 Å and its highest filled level lies about 1.9 eV above the valence band); O1, 0.27 eV higher (its largest move is Si's 0.18 Å and its highest filled level lies about 1.8 eV above the valence band); O2, 0.28 eV higher.", "The remaining notes are on the crystal's structure and ground state.", "The crystal lies 6 meV per atom above another structure of this formula, a measured one (COD 2013549) in space group C2/m."]}, "run_times": {"this_property": ["The learned potential PET-OMat, relaxations of a supercell with a vacancy (87 atoms, 5 defect positions): 2.0 min on 16 vCPUs (Intel Xeon).", "r²SCAN relaxation in a fixed cell, 7 runs (9 k-points): from 30 s (87 atoms, 5 steps) to 46 s (87 atoms, 8 steps) on 16 vCPUs (AMD EPYC), summing to 4.2 min.", "r²SCAN single point, 18 runs (87 atoms): from 17 s (9 k-points) to 81 s (9 k-points, spin-polarised) on 16 vCPUs (AMD EPYC), summing to 13 min.", "r²SCAN single point, 2 runs (22 atoms): 13 s (36 k-points) and 17 s (72 k-points) on 4 vCPUs (AMD EPYC).", "Together these used 5.0 vCPU-hours.", "Its runs, timed or not, include those on the perfect crystal, but not any shared ones behind its element's energy."]}}